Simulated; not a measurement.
{"formula": "BaNi2Al9", "space_group": "P6/mmm", "property": "vacancy", "of": {"defect": "Ni vacancy", "charge": 0}, "method": {"name": "r²SCAN supercell, relaxed in a fixed cell", "program": "dft", "known_error": "In 25 pure metals the vacancy's energy was 0.3 eV from the measured one on average and up to 1.1 eV off; no alloy or metallic compound was checked, and of magnetic compounds only two oxides, whose O vacancies were 0.3 and 0.9 eV too high."}, "notes": ["It is in a supercell of 72 atoms that repeats every 11.2 Å.", "In the compound the chemical potential of Ni is at most its element's, and wherever it is lower, the vacancy costs less by as much."], "structure": {"cell": {"a": 7.907, "c": 3.954}, "sites": [["Ba", "1a", 0, 0, 0], ["Ni", "2c", "1/3", "2/3", 0], ["Al", "3f", 0.5, 0, 0], ["Al", "6m", 0.2145, 0.429, 0.5]], "relaxed_in": "r²SCAN", "starting_structure": "a calculated one from the Materials Project"}, "values": {"formation_energy_with_its_atom_put_in_its_element_eV": 1.98, "the_same_with_no_atom_moved_eV": 2.43, "element_as": "ferromagnetic fcc Ni (space group Fm-3m)", "change_of_net_moment_muB": 0.0}, "ground_state": {"method": "r²SCAN", "program": "dft", "energy_above_hull_meV_per_atom": 0, "magnetic_order": "none"}, "notes_on_the_results": {"notes": ["Relaxing moves the nearest atoms: 9 Al by between 0.27 Å inwards and 0.06 Å outwards. The distances that shorten by 0.4 Å or more, to under 3.6 Å, are 3 Al–Al from 3.95 to 3.49 Å.", "A learned potential (PET-OMat) gave DFT its first guess, and found no other low minimum by pushing the atoms around this vacancy."]}, "run_times": {"this_property": ["The learned potential PET-OMat, relaxations of a supercell with a vacancy (71 atoms, 1 defect position): 35 s on 16 vCPUs (AMD EPYC).", "r²SCAN relaxation in a fixed cell, 2 runs (3×3×3 k-mesh, 4 steps): 29 s (71 atoms) and 51 s (72 atoms) on 16 vCPUs (AMD EPYC).", "r²SCAN single point, 5 runs: from 27 s (71 atoms, 3×3×3 k-mesh) to 79 s (71 atoms, 175 k-points) on 16 vCPUs (AMD EPYC), summing to 4.4 min.", "r²SCAN single point (12 atoms, 162 k-points): 11 s on 4 vCPUs (AMD EPYC).", "Together these used 1.7 vCPU-hours.", "Its runs, timed or not, include those on the perfect crystal, but not any shared ones behind its element's energy."]}}